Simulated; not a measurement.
{"formula": "Ba4CrNb3O12", "space_group": "Im-3m", "property": "magnetocrystalline anisotropy and orbital moments", "method": {"name": "r²SCAN with spin–orbit coupling, by second variation with a local stand-in for r²SCAN's exchange–correlation kernel in the spins' response", "program": "dft", "known_error": "On 20 ferromagnetic metals in our tests, given their measured structures and orders, it had the measured easy direction for 15 and the anisotropy constant within a factor of two for 10, but another order can reverse its sign."}, "notes": ["The finest k-mesh has 216 points, with 151 empty bands and a smearing of 0.1 eV.", "The remaining notes are on the crystal's structure and ground state.", "r²SCAN+U can choose the wrong magnetic order, or give one to a crystal that really has none."], "caution": "The crystal's structure or ground state is in some doubt; see the notes after the results.", "values": {"anisotropy_constant_MJ_per_m3": null}, "structure": {"cell": {"a": 8.139}, "sites": [["Ba", "8c", 0.25, 0.25, 0.25], ["Cr", "2a", 0, 0, 0], ["Nb", "6b", 0, 0.5, 0.5], ["O", "12d", 0.25, 0, 0.5], ["O", "12e", 0.2513, 0, 0]], "relaxed_in": "r²SCAN+U (U = 1 eV on Cr)", "starting_structure": "a calculated one from the Alexandria database"}, "ground_state": {"method": "r²SCAN+U", "program": "dft", "energy_above_hull_meV_per_atom": 16, "magnetic_order": "ferrimagnetic"}, "notes_on_the_results": {"notes": ["None of the figures below is given as a value, since it is an oxide or a halide that comes out as a metal, which is often false and then spoils the anisotropy.", "Spin–orbit coupling is added to the collinear state by second variation. In r²SCAN the spin moments within atomic spheres are Cr 2.30, Nb −0.29 μB. This calculation leaves out the U, so its moments and gap differ from the ground state's.", "Orbital moments within atomic spheres, in second variation, with the spins along a, and positive where parallel to the atom's spin: Cr −0.023; Nb −0.027 μB.", "The remaining notes are on the crystal's structure and ground state.", "The lowest calculated mixture of competing phases rests on the fitted energy of Cr, with which that metal's compounds are usually off by 0.1 eV for each of its atoms, and seldom by over 0.3. Alloys and other metal-rich compounds of Cr are left out in r²SCAN+U, and one of them might lower the mixture.", "The ground state's Fermi level lies about 0.9 eV above a gap of about 1.7 eV, with 2 electrons between them for every 20 atoms.", "The crystal comes out as a metal with its U, which suits insulators: a U favours moments, and an order of charges or orbitals that would open a gap can be missed."]}, "run_times": {"this_property": ["r²SCAN single point with force-theorem magnetic anisotropy (20 atoms, 6×6×6 k-mesh, spin-polarised): 28 s on 16 vCPUs (AMD EPYC)."]}}